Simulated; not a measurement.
{"material": "amorphous SiO₂/largely crystalline HfO₂ with an oxide layer of 75% Rb and 25% U", "family": "dipole layers between amorphous silica and largely crystalline hafnia", "design": {"dopant": "Rb", "codopant": "U", "share": 25}, "added_cations_1e14_per_cm2": {"Rb": 5.44, "U": 1.81}, "method": "Learned potentials made this structure. NEP89 quenched the two films, and PET-MAD relaxed them, and then, with every mass set to 25 u, melted the middle of the stack at 5000 K, held it at 3200 K for 4.5 ps, cooled it to 1400 K in 9 ps and then to 100 K, and relaxed it. r²SCAN in our DFT code at 500 eV (PAW, Γ point, dipole correction) then relaxed it for up to 12 steps, towards 0.12 eV/Å. Atoms tagged 0 stayed where the potentials put them, and those tagged 2 moved as one body. The undoped stacks' and crystalline oxides' values were calculated beforehand in our DFT code, with the same PAW files. A threshold shift is the vacuum step of a blank, which is the same stack with a layer of HfO₂, less this stack's.", "check_against_measurements": {"summary": "This method missed its check against measured shifts twice. At first, against the stack with no layer, only three of La, Al, Y, Mg and Sc had the right sign, where four were asked. The blank was brought in after that, and Ti, Ta, Sr and three lanthanides were tried, the last with Y standing in for them in the melt. Differences between layers were then 0.32 V off (root mean square), where 0.25 was allowed and predicting no change gives 0.44. Against the blank, ten of the 11 shifts were too negative, and two of the three measured as positive weren't reproduced. The most negative shift was about twice the largest reported for it, and for the four new elements with negative measured shifts, differences were no better than predicting none. So the check supports a large change's direction, and not its size. Most measured doses are unknown, and two values are inferred from abstracts. The other elements, and the gap, thickness and energy, are unchecked.", "properties": {"threshold shift": {"bar": "missed, with differences between layers 0.32 V off, where 0.25 was allowed and predicting no change gives 0.44, and two of three measured positive shifts not reproduced", "least_change_taken_as_resolved": "0.75 V"}}}, "limits": "There is no silicon channel, gate metal or fixed charge, and the layer was put at the interface by hand. The potentials have no explicit long-range electrostatics. PET-MAD's energies favour large dipoles more than r²SCAN's do, so it probably exaggerates differences between layers. The slab's free faces can set its gap. The melt's height is fixed by an assumed volume for each oxide, which the added thickness mostly repeats.", "zero_of_the_shifts": "The blank only adds HfO₂ to HfO₂, which should shift nothing, yet its vacuum step lies 0.26 ± 0.05 V from that of the stack with no layer, for an unknown cause. So the zero of these shifts is unsure by about that much, and those from the blank were mostly more negative than the measured ones.", "cells": 113, "threshold_shift_V": {"mean": -1.321, "standard_error": 0.109}, "added_thickness_angstrom": {"mean": 3.21, "standard_error": 0.031}, "slab_gap_r2SCAN_plus_HSE06_opening_eV": {"mean": 2.943, "standard_error": 0.048}, "energy_per_cation_from_crystalline_oxide_eV": {"mean": -1.543, "standard_error": 0.035}, "single_cells_shifts_V": [-2.48, 0.61, 0.5, -1.86, -3.6, -1.61, -0.79, -1.43, -0.55, -2.28, -1.96, -0.47, -0.51, 0.56, -1.42, -1.08, -1.95, 0.16, -1.18, -1.05, 0.46, -3.1, -0.5, -0.13, -1.48, -1.04, -3.62, -0.17, -1.3, -1.03, -0.89, -2.0, -1.03, -2.18, -1.41, -0.01, -1.04, -1.27, 0.44, -1.6, -1.39, -0.49, -0.7, -1.78, -4.94, -1.17, -0.85, -2.38, -0.71, -2.01, -2.48, -1.81, -2.02, -2.96, 0.86, -1.96, -1.17, -1.26, -2.03, -1.35, -1.74, -2.02, 0.39, -1.15, 0.25, 0.09, -2.12, -2.0, -1.16, -1.72, -0.13, -0.16, -1.12, -1.33, -2.58, -2.65, -1.28, -1.53, 0.1, -2.01, 0.64, -1.18, -0.36, 0.14, -1.55, -0.72, -3.04, -0.91, -1.0, -1.53, -3.23, -1.08, -1.55, -1.53, -4.51, -2.13, -2.69, 0.45, -1.81, -1.77, -2.44, -0.37, -3.24, -0.89, -1.59, -2.03, 0.7, -2.43, -4.28, 1.0, 0.22, -1.54, -1.24], "report": "Means over 113 cells, each ± its standard error. Learned potentials melted, quenched and relaxed them, and r²SCAN relaxed their middles further.\nLeft out: 9 because the gap was under 0.2 eV; 6 because an atom of the melt reached an outer face.\nThreshold shift from the blank: −1.32 ± 0.11 V. Single cells scatter by 1.16 V, with quartiles of −2.00, −1.30 and −0.55 V.\nThat is a dipole of −0.48 ± 0.04 D for each added cation, counted positive where the hafnia's side is positive.\nFrom the stack with no layer, the shift would be −1.05 ± 0.11 V. The check against measurements didn't settle which zero is better.\nFormal ionic charges on the same atoms, with no electronic screening, would give −2.05 ± 0.36 V from the blank.\nIn 2 of the cells, HSE06 at fixed atoms moves the shift by −0.02 ± 0.03 V. That isn't included.\nNo measured shift was compared for Rb.\nNo measured shift was compared for U.\nRb: effective coordination number 5.7, with Rb–O bonds of 2.93 Å. Of its oxygens, 56% also bind Si and 41% Hf. Its depths have a standard deviation of 2.2 Å.\nU: effective coordination number 4.4, with U–O bonds of 2.01 Å. Of its oxygens, 18% also bind Si and 58% Hf. Its depths have a standard deviation of 1.8 Å.\nAgainst the stack with no layer, Si–O–Si bridges change by +1.1 ± 0.2 a cell, and oxygens on just one Si by −1.8 ± 0.4. Against the blank, whose HfO₂ itself opens about two bridges, they change by +3.0 ± 0.2 and −5.7 ± 0.3.\nThickness added to the stack with no layer: +3.21 ± 0.03 Å. The melt was held 3.14 Å taller, by an assumed 43.2 Å³ for each added cation with its oxygen, so this thickness mostly repeats an input.\nGap of the whole slab: 2.94 ± 0.05 eV, against 5.08 in the blank. It is r²SCAN's mean of 1.47 eV, plus the 1.47 eV that HSE06 adds in 2 of the cells.\nIn r²SCAN the highest filled state lies 93% on O, with 25% in the two unmelted outer layers. In r²SCAN the lowest empty state lies 88% on U, 11% on O, with 2% in the two unmelted outer layers. A state's shares are as our DFT code divides it among the atoms, and another division would give other shares.\nEnergy to take in a cation from Rb₂O (space group 225, relaxed in r²SCAN in VASP) and UO₃ (space group 19, relaxed in r²SCAN in VASP): −1.54 ± 0.03 eV. It includes what the fast quench leaves in the glass.\nr²SCAN's root mean square force on the melted atoms was 0.33 eV/Å before it relaxed them. The largest force left in a cell has a median of 0.11 eV/Å, and is at most 1.32.", "run_times": ["melt and quench of 2 cells with the learned potential PET-MAD, 64 runs (161 atoms): 2,244 to 7,553 s each on 4 vCPUs (AMD EPYC, Intel Xeon).", "r²SCAN relaxation in our DFT code, 122 runs (161 atoms): 326 to 2,683 s each on 16 vCPUs (AMD EPYC, Intel Xeon).", "HSE06 single point in our DFT code, 2 runs (161 atoms): 611 to 837 s each on 16 vCPUs (AMD EPYC)."]}